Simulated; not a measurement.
{"reaction": "[WO₃(OH)]⁻ + C₂H₄O₃ ⇌ [WO₂(C₂H₂O₃)(OH)(H₂O)]⁻", "what": "Exchange of hydroxide, oxide or water for C₂H₄O₃, to give W(VI) with 1 × glycolate, at a net charge of −1", "ligand": {"name": "glycolate", "as_a_neutral_molecule": "C₂H₄O₃", "SMILES_without_its_movable_protons,_and_with_its_donors_numbered": "[O-:1]CC([O-:2])=[O:3]"}, "about": "An equilibrium in water at 25 °C and infinite dilution, of the sort that decides what wet etches, cleans and polishes dissolve and keep in solution. A complex here has one central atom, and is given in its lowest form found, with whatever number of bound waters that has. Ions and ligands are crossed to fill series, so many of these species would really precipitate, polymerise or react further, or form too slowly to be seen, and none of that is considered.", "series": ["Exchange of hydroxide, oxide or water for C₂H₄O₃, to give M(VI) with 1 × glycolate, at a net charge of −1", "Exchange of hydroxide, oxide or water for L, with a charge of 0, to give W(VI) with 1 × L, at a net charge of −1", "Exchange of hydroxide, oxide or water for C₂H₄O₃, to give W(VI) with n × glycolate, at a net charge of −1", "Exchange of hydroxide, oxide or water for C₂H₄O₃, to give W(VI) with 1 × glycolate, at a net charge of q"], "method": {"solvent": "There are two models of the water, both inside a continuum. The fuller one gives each solute 12 explicit outer waters, beyond any that are bound to its centre. The other has no outer waters. The continuum has no hydrogen bonds, and hydrates small or highly charged ions too weakly, so without outer waters a reaction that neutralises charge is often too favourable by many powers of ten.", "structures": "The learned potential OrbMol-v2, with a cheap continuum and corrections from DFT, searched the number of bound waters, the donors, the protons' places, the shape and the conformation. The lowest forms were then relaxed in B3LYP-D4 by PySCF, in C-PCM water with SMD's radii, with def2-SVP on H to F, def2-TZVP on heavier atoms (less the main groups' f functions), and diffuse functions on N, chalcogens and halogens. They were ranked by their free energy in ωB97M-V, the main method, less 8 kJ/mol for each bound water, which is our estimate of its gain from outer waters. The lowest was given outer waters, as were any close second and any likely form with one or two more bound waters, which may last only among outer ones. The lowest of those was then taken, by that method and the potential's vibrations, or by DFT's own where those were in doubt. It's used in every method. The model with no outer waters uses the form from which that cluster was begun, which needn't be its own lowest. Except under its clusters, a species is described below as it is with no outer waters.", "outer_waters": "The learned potential searched about 250 arrangements of the outer waters on that form, and B3LYP-D4 relaxed the whole of the likeliest cluster in which the solute keeps its protons and ligands. Its vibrations are from one-sided differences of DFT's forces, less the potential's estimate of their anharmonic error. A solute X has the chemical potential of X(H₂O)₁₂, less that of (H₂O)₁₂ at a twelfth of the liquid's concentration. One minimum so stands for the liquid's many arrangements. Bound waters may come off as it relaxes, which leaves more than 12 outer ones, and those further ones are subtracted at water's own chemical potential. The solute's conformation isn't searched again among the waters, so it may keep an inner hydrogen bond that they would really open. A free ligand, or an ion with only water's ligands, usually has the mean of two or three independent searches. Any CCSD(T) value with outer waters is ωB97M-V's, plus what CCSD(T) changes in the reaction without them, in which each proton is for this counted as H₃O⁺ less H₂O. There is none if a species has another form among the waters.", "free_energies": "All methods share the terms for nuclear motion: a rigid rotor with B3LYP-D4's unscaled harmonic vibrations, from differences of its forces, with Grimme's free-rotor entropy for modes under about 100 cm⁻¹. Small imaginary wavenumbers, which waters' nearly free turns often give, count as real. The terms include the spin's multiplicity and the symmetry number, which for a complex and its clusters is that of its donors on the nearest ideal polyhedron, halved if it's chiral and its ligand isn't. A linear complex has the whole molecule's, if that is larger. Other forms, conformers and orbital degeneracy aren't counted. Solutes are at 1 mol/L, and water is the pure liquid.", "stand_ins": "So it searched again, with a closed-shell element standing in for the centre, for the forms and outer waters of [WO₃(OH)]⁻, and for the forms and outer waters of [WO₂(C₂H₂O₃)(OH)]⁻. DFT relaxed both results with the real element, and the second was taken if it was clearly lower or a new form.", "energies": "Final energies are single points by PySCF, in the def2-TZVPD basis with density fitting, in SMD's continuum of water at 25 °C, with SMD18's radii for Br and I and at least 2 Å for each metal. Elements past Kr have def2's scalar-relativistic core potentials, and there is no other relativity, no spin–orbit coupling and no counterpoise correction. The second continuum is C-PCM, with 1.2 times the van der Waals radii (1.32 Å for H, and at least 2.4 Å for metals) and no surface tensions. The values in a vacuum are on the same structures. There most ions with two or more negative charges don't bind their last electrons, which only the basis holds in. CCSD(T) is a composite estimate of its basis limit in a vacuum, with ωB97M-V's solvation energy added: Hartree–Fock in quadruple zeta, MP2's correlation extrapolated from triple and quadruple zeta (both by PySCF), and Psi4's DLPNO-CCSD(T) less its local MP2 in triple zeta, with its normal cut-offs, but for a tight one on pairs and looser ones on triples. The bases are jun-cc-pV(n+d)Z for H, B to F and Al to Cl, cc-pwCVnZ for the d block, and aug-cc-pwCVnZ less its highest diffuse shell for the heavier p block, with core potentials from Cu on. The d block's outer cores and the heavier p block's d shells are correlated, and other cores are frozen. On 14 small reactions of ours, the local approximation was 0.014 eV (0.6% of their mean size) from canonical CCSD(T) on average, and at most 0.04 eV (3%), and bound every complex a little too weakly. The local approximation can err more for a metal's oxo ions than for other species. On seven such reactions it was within 0.04 eV of canonical CCSD(T) for four, and off by 1.0, 2.2 and 2.3 powers of ten for the rest, the last being for HMnO₄'s pKa with no outer waters, which it puts at −2.0 against the canonical −4.3 (about 50% off).", "water": "With outer waters, a water molecule's chemical potential is the step from (H₂O)₁₂ to (H₂O)₁₃, by the means of about 16 searches of each. Without them, it's that of one molecule in the continuum, at 55.34 mol/L.", "properties": "Charges, spins and Wiberg's bond orders are of ωB97M-V's orbitals in SMD, in intrinsic atomic orbitals that are built on the free atoms' Hartree–Fock orbitals. The frontier levels are that calculation's too, where the lowest empty one is often a diffuse state, and the dipole is about the centre of mass.", "tests": "Of 464 species that were searched again with twice the starts, 13 came out over 14 kJ/mol lower with outer waters, which is 2.5 powers of ten in a constant, and 13 as much higher. The largest fall was 25 kJ/mol. Of 925 searches of outer waters on ions that had several, 1 ended over 25 kJ/mol above their middle one, or the lower of two. Such a stray is left out, but wouldn't be noticed in a complex with a ligand, which nearly always has only one. In 189 reactions with no outer waters, ωB97M-V/def2-QZVPPD was 2.9 kJ/mol from the main method on average (4.2% of their free energies' mean size). In 189 reactions with no outer waters, ωB97M-V by Psi4 was 0.9 kJ/mol from the main method on average (1.3% of their free energies' mean size).", "runs": "The runs below include those on rival forms, whose warnings needn't apply to the forms that are used."}, "results": [{"model": "with 12 outer waters", "equation": "[WO₃(OH)]⁻ + C₂H₄O₃ ⇌ [WO₂(C₂H₂O₃)(OH)(H₂O)]⁻", "known_error": "We found too few measured constants of this sort to check it. As a rough guide, this is the check of our binding constants. Against 553 binding constants that were measured, or follow from measured constants, ωB97M-V's values with 12 outer waters were 2.5 powers of ten off on average (50% of their mean size), with a mean error of +1.8.", "scatter": "Independent searches of one solute's outer waters scatter by about 6 kJ/mol, which here is a standard deviation of about 1.4 in the value.", "log₁₀ K of exchange": {"ωB97M-V": 7.8, "PBE0-D3(BJ)": 5.3, "r²SCAN-D4": 7.3}, "agreement": "The 3 methods agree in sign, and span 2.5, or 32% of ωB97M-V's value. They share the structures and the model of the water, whose errors aren't in that spread."}, {"model": "with no outer waters", "equation": "[WO₃(OH)]⁻ + C₂H₄O₃ ⇌ [WO₂(C₂H₂O₃)(OH)]⁻ + H₂O", "known_error": "We found too few measured constants of this sort to check it. As a rough guide, this is the check of our binding constants. Against 553 binding constants that were measured, or follow from measured constants, ωB97M-V's values with no outer waters were 9.3 powers of ten off on average (185% of their mean size), with a mean error of +9.3.", "log₁₀ K of exchange": {"ωB97M-V": 6.2, "PBE0-D3(BJ)": 5.9, "r²SCAN-D4": 6.8, "LC-ωPBE-D3(BJ)": 6.7, "CCSD(T)": 5.4}, "agreement": "The 5 methods agree in sign, and span 1.4, or 23% of ωB97M-V's value. They share the structures and the model of the water, whose errors aren't in that spread.", "in_another_continuum": {"ωB97M-V in C-PCM": 8.1}}], "free_energy's_parts_kJ_per_mol": {"ωB97M-V energy in a vacuum": -117.3, "ωB97M-V SMD solvation": 66.7, "B3LYP-D4 nuclear motion, with spin and symmetry": 15.3, "total with no outer waters": -35.2, "ωB97M-V change to the model with outer waters": -9.1, "total with 12 outer waters": -44.3}, "species": [{"species": "[WO₃(OH)]⁻", "spin": "singlet", "coordination_number": 4, "shape": "tetrahedral", "bonds_to_the_centre": [{"donor": "O", "B3LYP-D4_lengths_Å": [1.763, 1.764, 1.764], "ωB97M-V_bond_orders": [1.48, 1.46, 1.46]}, {"donor": "OH", "B3LYP-D4_lengths_Å": [1.92], "ωB97M-V_bond_orders": [0.77]}], "ωB97M-V_charges_e": {"W": 2.06, "O, on average": -0.88, "OH": -0.44}, "most_positive_proton": {"on": "O", "ωB97M-V_charge_e": 0.421, "B3LYP-D4_bond_length_Å": 0.972}, "ωB97M-V_levels_eV": {"highest filled": -10.281, "lowest empty": 0.87}, "ωB97M-V_dipole_D": 5.67, "ωB97M-V_SMD_solvation_energy_kJ_per_mol": -296.2, "CCSD_T1_diagnostic": 0.0234, "B3LYP-D4_zero_point_energy_kJ_per_mol": 54.7, "symmetry_number": 3, "searched": {"relaxations by the learned potential": 528, "constitutions ranked by DFT": 26, "forms that DFT began to relax": 17}, "other_forms": [{"form": "[WO₂(OH)₃]⁻", "spin": "singlet", "shape": "trigonal bipyramidal", "donors": {"O": 2, "OH": 3}, "free_energy_above_it_with_no_outer_waters_kJ_per_mol": {"ωB97M-V": 18.7, "PBE0-D3(BJ)": 23.8, "r²SCAN-D4": 16.5, "LC-ωPBE-D3(BJ)": 19.2}}, {"form": "[WO₂(OH)₃(H₂O)]⁻", "spin": "singlet", "shape": "octahedral", "donors": {"O": 2, "OH": 3, "H₂O": 1}, "free_energy_above_it_with_no_outer_waters_kJ_per_mol": {"ωB97M-V": 30.1, "PBE0-D3(BJ)": 40.4, "r²SCAN-D4": 26.9, "LC-ωPBE-D3(BJ)": 34.2}}], "forms_compared_with_outer_waters": {"about": "Each is from its own search, and as DFT left it. Their free energies are by ωB97M-V and the learned potential's vibrations, and are unsure by about 10 kJ/mol. ", "forms": [{"form": "[WO₃(OH)]⁻", "spin": "singlet", "shape": "tetrahedral", "donors": {"O": 3, "OH": 1}, "free_energy_kJ_per_mol": 0}, {"form": "[WO₂(OH)₃(H₂O)]⁻", "spin": "singlet", "shape": "octahedral", "donors": {"O": 2, "OH": 3, "H₂O": 1}, "free_energy_kJ_per_mol": 12}]}, "its_clusters_with_outer_waters": [{"hydrogen_bonds_given_to_the_outer_waters": 1, "hydrogen_bonds_taken_from_them": 6, "ωB97M-V_charge_on_them_e": -0.22, "B3LYP-D4_bonds_to_the_centre_Å": {"O": [1.767, 1.769, 1.77], "OH": [1.892]}, "ωB97M-V_chemical_potential_less_that_with_no_outer_waters_kJ_per_mol": 5.7}, {"hydrogen_bonds_given_to_the_outer_waters": 1, "hydrogen_bonds_taken_from_them": 7, "ωB97M-V_charge_on_them_e": -0.25, "B3LYP-D4_bonds_to_the_centre_Å": {"O": [1.768, 1.771, 1.773], "OH": [1.878]}, "ωB97M-V_chemical_potential_less_that_with_no_outer_waters_kJ_per_mol": -3.4}]}, {"species": "C₂H₄O₃", "spin": "singlet", "the_ligands'_movable_protons_are_on": {"alcohol O": 1, "carboxyl O": 1}, "most_positive_proton": {"on": "O", "ωB97M-V_charge_e": 0.424, "B3LYP-D4_bond_length_Å": 0.982}, "ωB97M-V_most_negative_donor's_charge_e": -0.62, "ωB97M-V_levels_eV": {"highest filled": -10.455, "lowest empty": 0.948}, "ωB97M-V_dipole_D": 5.84, "ωB97M-V_SMD_solvation_energy_kJ_per_mol": -55.4, "CCSD_T1_diagnostic": 0.0144, "B3LYP-D4_zero_point_energy_kJ_per_mol": 174.5, "symmetry_number": 1, "searched": {"relaxations by the learned potential": 132, "constitutions ranked by DFT": 1, "forms that DFT began to relax": 4}, "its_clusters_with_outer_waters": [{"hydrogen_bonds_given_to_the_outer_waters": 2, "hydrogen_bonds_taken_from_them": 3, "ωB97M-V_charge_on_them_e": 0.04, "ωB97M-V_chemical_potential_less_that_with_no_outer_waters_kJ_per_mol": 9.9}, {"hydrogen_bonds_given_to_the_outer_waters": 2, "hydrogen_bonds_taken_from_them": 3, "ωB97M-V_charge_on_them_e": 0.03, "ωB97M-V_chemical_potential_less_that_with_no_outer_waters_kJ_per_mol": 11.9}, {"hydrogen_bonds_given_to_the_outer_waters": 2, "hydrogen_bonds_taken_from_them": 4, "ωB97M-V_charge_on_them_e": 0.0, "ωB97M-V_chemical_potential_less_that_with_no_outer_waters_kJ_per_mol": 14.1}]}, {"species": "[WO₂(C₂H₂O₃)(OH)]⁻", "spin": "singlet", "coordination_number": 5, "shape": "distorted square pyramidal", "bonds_to_the_centre": [{"donor": "alcohol O of C₂H₂O₃", "B3LYP-D4_lengths_Å": [1.946], "ωB97M-V_bond_orders": [0.75]}, {"donor": "carboxyl O of C₂H₂O₃", "B3LYP-D4_lengths_Å": [2.133], "ωB97M-V_bond_orders": [0.4]}, {"donor": "O", "B3LYP-D4_lengths_Å": [1.74, 1.745], "ωB97M-V_bond_orders": [1.61, 1.61]}, {"donor": "OH", "B3LYP-D4_lengths_Å": [1.935], "ωB97M-V_bond_orders": [0.78]}], "ωB97M-V_charges_e": {"W": 2.08, "C₂H₂O₃": -1.12, "OH": -0.43, "O, on average": -0.76}, "most_positive_proton": {"on": "O", "ωB97M-V_charge_e": 0.41, "B3LYP-D4_bond_length_Å": 0.97}, "ωB97M-V_levels_eV": {"highest filled": -10.091, "lowest empty": 0.86}, "ωB97M-V_dipole_D": 1.25, "ωB97M-V_SMD_solvation_energy_kJ_per_mol": -254.1, "CCSD_T1_diagnostic": 0.0214, "B3LYP-D4_zero_point_energy_kJ_per_mol": 168.2, "symmetry_number": 0.5, "searched": {"relaxations by the learned potential": 352, "constitutions ranked by DFT": 59, "forms that DFT began to relax": 18}, "other_forms": [{"form": "[WO₂(C₂H₂O₃)(OH)(H₂O)]⁻", "spin": "singlet", "shape": "octahedral", "donors": {"alcohol O of C₂H₂O₃": 1, "carboxyl O of C₂H₂O₃": 1, "OH": 1, "O": 2, "H₂O": 1}, "free_energy_above_it_with_no_outer_waters_kJ_per_mol": {"ωB97M-V": 14.1, "PBE0-D3(BJ)": 20.6, "r²SCAN-D4": 14.6, "LC-ωPBE-D3(BJ)": 17.8}}, {"form": "[WO(C₂H₂O₃)(OH)₃]⁻", "spin": "singlet", "shape": "octahedral", "donors": {"alcohol O of C₂H₂O₃": 1, "carboxyl O of C₂H₂O₃": 1, "OH": 3, "O": 1}, "free_energy_above_it_with_no_outer_waters_kJ_per_mol": {"ωB97M-V": 21.5, "PBE0-D3(BJ)": 26.4, "r²SCAN-D4": 16.2, "LC-ωPBE-D3(BJ)": 22.9}}], "B3LYP-D4_harmonic_wavenumbers_cm⁻¹": "40 95 133 186 229 244 265 283 306 340 391 555 566 578 604 730 754 878 929 960 1016 1120 1231 1313 1346 1423 1694 3034 3091 3789", "B3LYP-D4_atoms_Å": "W 0.000 0.000 0.000; O -1.616 0.422 0.997; C -2.307 1.641 0.895; C -1.729 2.432 -0.268; O -2.175 3.518 -0.631; O -0.712 1.834 -0.823; H -3.383 1.470 0.727; H -2.193 2.239 1.817; O 0.905 0.048 -1.709; O 1.259 0.350 1.148; O -0.254 -1.727 0.011; H 0.980 0.910 -2.147", "its_clusters_with_outer_waters": [{"its_form_in_this_cluster": {"form": "[WO₂(C₂H₂O₃)(OH)(H₂O)]⁻", "spin": "singlet", "shape": "octahedral", "donors": {"alcohol O of C₂H₂O₃": 1, "carboxyl O of C₂H₂O₃": 1, "OH": 1, "O": 2, "H₂O": 1}}, "hydrogen_bonds_given_to_the_outer_waters": 2, "hydrogen_bonds_taken_from_them": 7, "ωB97M-V_charge_on_them_e": -0.22, "B3LYP-D4_bonds_to_the_centre_Å": {"alcohol O of C₂H₂O₃": [1.946], "carboxyl O of C₂H₂O₃": [2.172], "O": [1.747, 1.754], "OH": [1.932], "H₂O": [2.454]}, "ωB97M-V_chemical_potential_less_that_with_no_outer_waters_kJ_per_mol": -5.0}], "the_first_cluster's_B3LYP-D4_atoms_Å": "W 0.000 0.000 0.000; O -1.081 1.033 1.246; C -1.997 2.026 0.860; C -1.891 2.241 -0.643; O -2.537 3.117 -1.243; O -1.072 1.441 -1.221; H -3.032 1.724 1.102; H -1.790 2.977 1.379; O 1.037 -0.104 -1.626; O 1.161 -0.629 1.155; O -1.084 -1.342 -0.277; H 0.887 0.557 -2.359; O 3.944 -0.635 1.067; H 2.978 -0.781 1.173; H 4.039 -0.492 0.095; O 3.815 -0.052 -1.635; H 4.066 -0.753 -2.280; H 2.832 -0.113 -1.593; O -1.272 3.330 -3.747; H -1.758 3.302 -2.890; H -1.068 4.266 -3.891; O 3.019 2.646 -2.107; H 2.422 2.568 -1.332; H 3.509 1.797 -2.080; O 1.089 -0.369 -5.486; H 0.243 -0.399 -5.958; H 1.026 0.421 -4.895; O 3.446 1.943 1.791; H 4.138 2.542 1.470; H 3.769 1.030 1.575; O 4.165 -2.163 -3.413; H 4.461 -1.905 -4.299; H 3.183 -2.254 -3.489; O -4.390 4.657 0.130; H -3.951 5.501 0.312; H -3.711 4.123 -0.344; O 1.400 -2.184 -3.431; H 1.240 -1.628 -4.233; H 1.301 -1.537 -2.696; O 1.346 2.047 0.142; H 2.107 2.007 0.791; H 0.835 2.830 0.401; O 0.932 1.664 -3.648; H 0.168 2.291 -3.660; H 1.695 2.152 -3.258; O -1.139 -3.099 -2.504; H -0.279 -2.878 -2.920; H -1.169 -2.513 -1.720"}], "run_times": ["a search by a learned potential (OrbMol-v2, with a cheap continuum), with single points by B3LYP-D4 in C-PCM water in PySCF, 3 runs (3 to 15 atoms): 18 to 80 s each on 8 vCPUs (AMD EPYC, Intel Xeon).", "relaxation of the likeliest forms by B3LYP-D4 in C-PCM water, in PySCF, 3 runs (3 to 9 atoms): 17 to 151 s each on 4 vCPUs (AMD EPYC).", "a search by a learned potential (OrbMol-v2, with a cheap continuum), with single points and forces by B3LYP-D4 in C-PCM water in PySCF, 2 runs (15 to 21 atoms): 215 to 621 s each on 8 vCPUs (AMD EPYC, Intel Xeon).", "relaxation of the likeliest forms by B3LYP-D4 in C-PCM water, in PySCF, 5 runs (12 to 18 atoms): 144 to 496 s each on 8 vCPUs (AMD EPYC, Intel Xeon).", "a search by a learned potential (OrbMol-v2, with a cheap continuum and a closed-shell stand-in for the centre), with single points by B3LYP-D4 in C-PCM water in PySCF (15 atoms): 76 s on 8 vCPUs (AMD EPYC).", "a search by a learned potential (OrbMol-v2, with a cheap continuum and a closed-shell stand-in for the centre), with single points and forces by B3LYP-D4 in C-PCM water in PySCF, 2 runs (15 to 21 atoms): 191 to 558 s each on 8 vCPUs (AMD EPYC).", "vibrations by B3LYP-D4 in C-PCM water, in PySCF, 5 runs (3 to 12 atoms): 5 to 345 s each on 4 vCPUs (AMD EPYC).", "def2-TZVPD single points in PySCF, in four functionals in SMD water, and in ωB97M-V also in C-PCM and a vacuum, 15 runs (3 to 18 atoms): 11 to 695 s each on 4 vCPUs (AMD EPYC, Intel Xeon).", "a search for forms with more bound waters by a learned potential (OrbMol-v2, with a cheap continuum), with single points by B3LYP-D4 in C-PCM water in PySCF, 2 runs (15 to 18 atoms): 35 to 50 s each on 8 vCPUs (AMD EPYC, Intel Xeon).", "a search of outer waters by a learned potential (OrbMol-v2, with a cheap continuum), 9 runs (42 to 51 atoms): 516 to 2,146 s each on 32 vCPUs (AMD EPYC, Intel Xeon).", "relaxation with outer waters by B3LYP-D4 in C-PCM water, in PySCF, 15 runs (42 to 51 atoms): 409 to 1,532 s each on 16 vCPUs (AMD EPYC, Intel Xeon).", "a search of outer waters by a learned potential (OrbMol-v2, with a cheap continuum), with a closed-shell stand-in for the centre, 6 runs (42 to 51 atoms): 504 to 1,258 s each on 32 vCPUs (AMD EPYC, Intel Xeon).", "def2-TZVPD single points in PySCF, in three functionals in SMD water, 9 runs (42 to 51 atoms): 509 to 1,367 s each on 16 vCPUs (AMD EPYC, Intel Xeon).", "vibrations with outer waters by B3LYP-D4 in C-PCM water, in PySCF, 7 runs (42 to 48 atoms): 1,393 to 2,309 s each on 32 vCPUs (AMD EPYC).", "vibrations by B3LYP-D4 in C-PCM water, in PySCF, 3 runs (12 to 15 atoms): 120 to 277 s each on 16 vCPUs (AMD EPYC, Intel Xeon)."]}